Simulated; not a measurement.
{"formula": "Fe3(AsO4)2(O2)4", "space_group": "P-1", "property": "magnetic ground state among collinear orders", "method": {"name": "r²SCAN+U (U = 2.5 eV on Fe)", "program": "dft", "known_error": "On oxides and halides with a U in our tests, it told rightly whether a magnet has a net moment or is an antiferromagnet in 158 of 184, missed measured ordered moments by 0.3 μB on average, and gave an order to 10 of 11 that really have none. Its competing phases and elements may have used any of our builds. Put on one zero, their energies agreed within 0.13 meV per atom in nine of ten, but about one magnetic run in fifty ended in another state."}, "notes": ["The moments are spins alone, and a site's is that within a sphere whose radius is about 0.4 of its atom's shortest bond.", "A label such as Fe1 counts that element's sites, in the structure's order.", "In our tests on oxides, the gap in r²SCAN with a U missed measured ones by 0.5 eV on average, and was about as often too wide as too narrow."], "caution": "Some of these results are doubtful; see the notes after them.", "structure": {"cell": {"a": 4.716, "b": 7.213, "c": 7.915, "alpha": 99.16, "beta": 93.34, "gamma": 102.89}, "sites": [["Fe", "1a", 0, 0, 0], ["Fe", "2i", 0.0314, 0.6545, 0.3898], ["As", "2i", 0.4514, 0.3097, 0.3147], ["O", "2i", 0.0222, 0.0841, 0.661], ["O", "2i", 0.082, 0.7128, 0.0294], ["O", "2i", 0.1484, 0.3831, 0.3873], ["O", "2i", 0.1898, 0.0887, 0.7962], ["O", "2i", 0.2298, 0.6982, 0.1595], ["O", "2i", 0.3257, 0.4964, 0.7403], ["O", "2i", 0.3478, 0.138, 0.1397], ["O", "2i", 0.3997, 0.7754, 0.5243]], "relaxed_in": "r²SCAN+U (U = 2.5 eV on Fe)", "starting_structure": "a calculated one from the Alexandria database"}, "values": {"magnetic_order": "antiferromagnetic", "kind_of_order_is_decided_in_this_method": null, "net_moment_μB_per_formula_unit": 0.0, "site_moments_μB": {"Fe1": [3.6, -3.6], "Fe2": [3.84, -3.84], "O7": [0.08, -0.08], "O4": [0.16, -0.16], "O2": [0.46, -0.46], "O1": [0.3, -0.3], "O5": [0.35, -0.35], "O8": [0.1, -0.1], "O6": [0.08, -0.08]}, "list_of_orders_from_another_structure_or_filling": [{"order": "spins opposed in all of the Fe2–Fe2 pairs at 3.07 Å, none of the Fe1–Fe2 pairs at 4.12 Å, none of the Fe1–Fe1 pairs at 4.74 Å and none of the Fe2–Fe2 pairs at 4.85 Å", "energy_meV_per_magnetic_atom": -14.3}, {"order": "spins opposed in all of the Fe2–Fe2 pairs at 3.07 Å, none of the Fe1–Fe2 pairs at 4.12 Å, none of the Fe1–Fe1 pairs at 4.74 Å and all of the Fe2–Fe2 pairs at 4.85 Å", "energy_meV_per_magnetic_atom": -9.7}, {"order": "spins opposed in none of the Fe2–Fe2 pairs at 3.07 Å, none of the Fe1–Fe2 pairs at 4.12 Å, none of the Fe1–Fe1 pairs at 4.74 Å and all of the Fe2–Fe2 pairs at 4.85 Å", "energy_meV_per_magnetic_atom": -9.5}, {"order": "parallel spins", "energy_meV_per_magnetic_atom": 0}, {"order": "the ground state's order (spins opposed in all of the Fe2–Fe2 pairs at 3.07 Å, all of the Fe1–Fe2 pairs at 4.12 Å, none of the Fe1–Fe1 pairs at 4.74 Å and all of the Fe2–Fe2 pairs at 4.85 Å)", "energy_meV_per_magnetic_atom": 18.2}]}, "ground_state": {"method": "r²SCAN+U", "program": "dft", "energy_above_hull_meV_per_atom": 151}, "notes_on_the_results": {"notes": ["By their coarse meshes of k-points, the list's energies can be several meV off.", "The runs in the list of orders had another structure, spin state or filling of the orbitals than the ground state, so their energies don't measure the coupling of its spins.", "The crystal's relaxation began in space group C2/m with 21 atoms in the primitive cell, and didn't keep that symmetry.", "Another structure of this formula, one from the Materials Project in space group P1, lies 9 meV per atom below the crystal.", "The crystal holds O₂ or O₃ units that are hardly reduced. They gain from oxygen's fitted energy without having reacted, so it looks more stable than it is.", "Spins are opposed in all of the Fe2–Fe2 pairs at 3.02 Å and in all of the Fe1–Fe2 pairs at 4.28 Å. The spins form alternating (001) layers, 1.7 to 3.0 Å apart.", "This is the lowest state found from 18 collinear starts. The list's distances and energies, per Fe, are from rougher runs with fewer k-points, on the structure relaxed from parallel spins. With the two compared states relaxed and with the full k-points, this state lies 49 meV per Fe below parallel spins. The order that is lowest in the list ends 33 meV per Fe above this one. The list leaves out further states. In the list, the state at 0 is a metal.", "By our own fit to the orders' energies, the couplings compete. So a non-collinear order, which this search leaves out, may be lower.", "This order ends lower than in the list, after a relaxation that strains the crystal by up to 3.2% and shifts atoms by up to 0.12 Å."]}}